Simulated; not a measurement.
{"formula": "RbGe", "space_group": "I4_1/acd", "property": "electric field gradients and quadrupole couplings", "method": {"name": "r²SCAN", "program": "dft", "known_error": "In our tests on 74 crystals, 83 quadrupole couplings of various elements lay typically 10% from the measured ones, and within 25% four times in five, though small ones can be far off."}, "notes": ["The gradients are for atoms at rest. Vzz is the tensor's principal value of largest size. A coupling is the size of eQVzz/h, for the isotope's tabulated quadrupole moment Q (Stone, IAEA, INDC(NDS)-0833, 2021). A site's number counts its element's sites in the structure's order.", "The remaining notes are on the crystal's structure and ground state.", "A real form can lie above another if it is made at high pressure or temperature. DFT can also misrank two forms, as r²SCAN puts rutile above anatase, and hcp Co above bcc.", "The gap in r²SCAN is typically 20 to 30% too narrow, by our tests."], "caution": "The crystal's structure or ground state is in some doubt; see the notes after the results.", "values": {"sites": {"Rb1": {"Vzz_1e21_V_per_m2": -4.98, "asymmetry": 0.61, "Vzz_axis": "towards a neighbouring Ge", "isotope": "87Rb", "quadrupole_coupling_size_MHz": 16.1, "highest_NQR_line_MHz": 8.52}, "Rb2": {"Vzz_1e21_V_per_m2": 6.43, "asymmetry": 0.36, "Vzz_axis": "at right angles to c (towards a neighbouring Rb)", "isotope": "87Rb", "quadrupole_coupling_size_MHz": 20.8, "highest_NQR_line_MHz": 10.6}, "Ge": {"Vzz_1e21_V_per_m2": -2.62, "asymmetry": 0.66, "isotope": "73Ge", "quadrupole_coupling_size_MHz": 12.4, "highest_NQR_line_MHz": 2.0}}}, "structure": {"origin_choice": 2, "cell": {"a": 11.1, "c": 18.075}, "sites": [["Rb", "16e", 0.143, 0, 0.25], ["Rb", "16f", 0.1208, 0.3708, 0.125], ["Ge", "32g", 0.0611, 0.1513, 0.425]], "relaxed_in": "r²SCAN", "starting_structure": "a calculated one from the Materials Project"}, "ground_state": {"method": "r²SCAN", "program": "dft", "energy_above_hull_meV_per_atom": 10, "magnetic_order": "none"}, "notes_on_the_results": {"notes": ["The remaining notes are on the crystal's structure and ground state.", "The crystal lies 10 meV per atom above another structure of this formula, a measured one (COD 8102918) in space group P-43n."]}, "run_times": {"this_property": ["r²SCAN single point with electric field gradients (32 atoms, 32 k-points): 13 s on 16 vCPUs (AMD EPYC)."]}}